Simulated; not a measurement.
{"formula": "Sc3MgFe", "space_group": "Pmma", "property": "electric field gradients and quadrupole couplings", "method": {"name": "r²SCAN", "program": "dft", "known_error": "In our tests on 74 crystals, none a known magnet or with a U, 83 quadrupole couplings lay typically 10% from the measured ones, but small ones can be far off, and in four salts with nearly degenerate d orbitals Fe's Mössbauer splittings were mostly 1.6 to 3 times too large."}, "notes": ["The gradients are for atoms at rest. Vzz is the tensor's principal value of largest size. A coupling is the size of eQVzz/h, for the isotope's tabulated quadrupole moment Q (Stone, IAEA, INDC(NDS)-0833, 2021). A site's number counts its element's sites in the structure's order.", "The gradients are those of the magnetic state, whose order, uneven filling of the orbitals or slight distortion can give a site a gradient or an asymmetry that the structure's symmetry forbids. Where it makes a site's atoms differ, the largest is given. An NQR line leaves out the hyperfine field of that order, which would split it.", "The remaining notes are on the crystal's structure and ground state.", "r²SCAN puts the magnetic metals Cr, Fe and Co too low in energy beside many of their compounds, so one that has been made can seem unstable, most of all where that element is among its competing phases.", "r²SCAN can give a metal moments that are too large, or that the real one lacks, and can choose the wrong order."], "caution": "Some of these results are doubtful; see the notes after them.", "values": {"sites": {"Sc1": {"Vzz_1e21_V_per_m2": -3.65, "asymmetry": 0.77, "Vzz_axis": "along a", "isotope": "45Sc", "quadrupole_coupling_size_MHz": 19.4, "highest_NQR_line_MHz": 3.9}, "Sc2": {"Vzz_1e21_V_per_m2": -2.51, "asymmetry": 0.72, "Vzz_axis": "at 35° to its shortest bond (to Fe)", "isotope": "45Sc", "quadrupole_coupling_size_MHz": 13.3, "highest_NQR_line_MHz": 2.7}, "Mg": {"Vzz_1e21_V_per_m2": 0.63, "asymmetry": 0.48, "isotope": "25Mg", "quadrupole_coupling_size_MHz": 3.02, "highest_NQR_line_MHz": 0.871}, "Fe": {"Vzz_1e21_V_per_m2": 4.41, "asymmetry": 0.45}}}, "structure": {"cell": {"a": 8.961, "b": 3.136, "c": 7.582}, "sites": [["Sc", "2e", 0.25, 0, 0.0569], ["Sc", "4i", 0.045, 0, 0.714], ["Mg", "2f", 0.25, 0.5, 0.4209], ["Fe", "2b", 0, 0.5, 0]], "relaxed_in": "r²SCAN", "starting_structure": "a calculated one from the Alexandria database"}, "ground_state": {"method": "r²SCAN", "program": "dft", "energy_above_hull_meV_per_atom": 114, "magnetic_order": "antiferromagnetic"}, "notes_on_the_results": {"notes": ["At Mg and Fe, a coarser mesh of k-points may change the gradient by up to a quarter, or by 0.04 × 10²¹ V/m² where it is small."]}, "run_times": {"this_property": ["r²SCAN single point with electric field gradients, 2 runs (10 atoms, spin-polarised): 2.0 min (840 k-points) and 3.6 min (1,824 k-points) on 16 vCPUs (AMD EPYC)."]}}